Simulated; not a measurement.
{"film": "amorphous InGaZnO₄ of low density (5.24 g/cm³)", "defect": "an oxygen vacancy", "method": "Plane-wave PAW DFT in VASP 6.6.1, with the potentials In_d, Ga_d_GW, Zn, O and H, at 450 eV, in a periodic amorphous cell of about 72 metal atoms, made self-consistent at the one k-point (¼, ¼, ¼). Each run begins with a rough one in PBEsol, which in a charged cell gives a BRMIX warning, as it starts from neutral atoms. Every run is a single point at a structure that r²SCAN relaxed in our DFT code, in a cell that a learned potential had quenched. A defect's structure is a minimum from a search about one site. It needn't be the lowest there, nor its charge the stable one. The cell has one defect for about 100 O, and a uniform background cancels any charge. Its O are matched to the perfect film's by the least movement, which also names any vacant site, and a distance from the defect is from the nearest of that site and its H. The O K edge is the absorption of X-rays by one O's 1s electron, in the dipole approximation, as the mean of three polarisations. The cell is made self-consistent, without spin, with a whole 1s electron or half of one taken from that O and from the cell, in the meta-GGA r²SCAN or LAK. With that density held, the empty levels are found at four special k-points. A line's energy is its level, plus the cost in total energy of the whole hole in the same functional, plus one constant for each method, which puts crystalline ZnO's highest peak at 537.6 eV, the median of seven published spectra, which span 1.1 eV. Lines are Gaussians, 1 eV wide at half height, and there are no vibrations or excitations of a second electron. Everything is for 528 to 548 eV. The edge is where the cross-section first reaches 0.25 Mb, the mean energy is weighted by it, and a peak is a maximum that stands out by 3% of the highest. An initial-state shift is the depth of r²SCAN's 1s level with no hole, less the mean in the perfect cell. For that, the levels of the half of the atoms that lie furthest from the defect are aligned with the perfect cell's. The O is the hydroxyl's, or at a vacancy the one within 4 Å whose level the vacancy changes most, up or down. It's compared with the O at the same site of the perfect film. A film's spectrum would be the mean over all its O. In, Ga and Zn count as bonded to O within 2.65, 2.35 and 2.5 Å, and to H within 2.45, 2.2 and 2.25, and H to O within 1.3.", "film's_making": "The film is modelled by 8 cubic, periodic and stoichiometric cells of 168 atoms, with no surface and no hydrogen of their own. A learned potential cooled each from a melt, at 10 K/ps from 1,900 to 700 K, in a swollen box that it then released, which left it less dense, with wider voids. r²SCAN relaxed the cells to zero pressure, though a cube keeps a shear stress of about 1 GPa, and aged them: it put a vacancy (neutral, and +2) or a proton at each O, or a hydride beside each metal atom, relaxed, undid that and relaxed again, and kept any form that was over 0.04 eV lower with no O–O or metal–metal bond. A wider search can still find lower ones. A sputtered or ALD film isn't made so, and its structure may differ.", "known_errors": "At three sites in r²SCAN with a whole hole, a 3×3×3 mesh in place of the four k-points changed the cross-section by 1% on average, and moved the edge and peaks by at most 0.1 eV, though a faint peak can come or go. No larger cell was tried, and no second code has repeated a spectrum.", "lab_check": "Six measured peaks of crystalline β-Ga₂O₃, In₂O₃ and Mg(OH)₂ were compared with our nearest ones. On the scale that we had fixed beforehand, from the highest peaks of ZnO and MgO, r²SCAN's with a whole hole were 1.0 eV off on average, or 30% of the peaks' spacing, which misses our bar of 15%. That matched different peaks of MgO, so after seeing the spectra we set the scale here on ZnO alone. On it the miss is 0.5 eV (15%) with a whole hole in either functional, which is no fresh test. Half a hole does as well on the oxides, but gives no separate first peak in the hydroxide. The heights weren't checked, and we found no measured spectrum of a film like these or of a defect.", "series": "O K edges: oxygen vacancies in amorphous InGaZnO₄ of low density (5.24 g/cm³)", "cell": {"name": "cell 4, site 95", "atoms_with_no_defect": "In24 Ga24 Zn24 O96", "side_Å": 13.5, "film's_density_g/cm³": 5.24}, "charge": "0", "metals_about_the_vacant_site_in_the_perfect_film": "InGaZn", "atoms_within_4_Å_of_the_defect_or_described_below,_by_their_numbers_in_this_cell,_xyz_in_Å": "the vacant site: 0.00 0.00 0.00; Zn 67: -0.99 -0.90 -1.00; In 8: 1.31 -1.06 0.20; O 163: 1.98 1.27 0.47; O 87: -1.38 0.73 -1.94; O 112: 1.02 -1.13 2.31; Ga 29: 0.77 2.47 1.14; O 91: -0.11 1.68 2.54; In 23: 0.02 2.27 -2.05; O 108: -0.25 3.16 -0.19; Ga 45: -0.10 -0.08 3.27; O 125: -2.32 -2.32 -0.72; O 161: 3.29 -1.18 -0.75; O 117: 1.71 1.39 -2.90; O 104: -3.54 -0.28 1.11; O 77: 2.01 -3.19 0.71; In 10: 3.06 -0.05 -2.48", "O": "atom 104", "is": "the most changed O within 4 Å", "neighbours_(and_how_many_O_each_metal_has)": "Zn at 1.94 Å (4 O), Zn at 1.96 Å (4 O), In at 2.00 Å (4 O)", "from_the_defect_Å": 3.72, "in_the_perfect_film": "In at 2.05 Å (5 O), Zn at 2.06 Å (4 O), Zn at 2.06 Å (4 O), Zn at 2.09 Å (4 O)", "moved_from_there_Å": 0.31, "initial-state_shift_in_r²SCAN_eV": -0.55, "of_which_the_change_from_the_perfect_film_eV": -0.78, "absorption_in_the_perfect_film": {"cross-section_in_Mb_at_every_0.5_eV_from_528_eV": {"r²SCAN, whole hole": "0.00 0.00 0.00 0.00 0.01 0.09 0.23 0.31 0.36 0.41 0.52 0.72 0.96 1.06 1.03 1.00 0.99 1.00 1.01 0.83 0.61 0.50 0.47 0.45 0.44 0.37 0.36 0.38 0.36 0.34 0.36 0.36 0.32 0.31 0.32 0.31 0.31 0.35 0.41 0.42 0.39", "r²SCAN, half a hole": "0.00 0.00 0.00 0.00 0.03 0.10 0.21 0.34 0.42 0.47 0.55 0.68 0.81 0.93 1.02 1.12 1.18 1.25 1.28 1.13 0.89 0.73 0.67 0.65 0.56 0.49 0.50 0.48 0.44 0.45 0.44 0.39 0.37 0.38 0.37 0.36 0.37 0.42 0.45 0.44 0.41", "LAK, whole hole": "0.00 0.00 0.00 0.00 0.03 0.13 0.24 0.30 0.35 0.41 0.55 0.79 1.00 1.00 0.96 1.01 0.98 0.98 0.96 0.73 0.53 0.46 0.45 0.44 0.41 0.35 0.34 0.37 0.36 0.35 0.36 0.34 0.31 0.32 0.32 0.32 0.32 0.35 0.39 0.38 0.35"}, "peaks_in_eV_(and_Mb)": {"r²SCAN, whole hole": "534.5 (1.06), 536.8 (1.02)", "r²SCAN, half a hole": "536.8 (1.29), 547.0 (0.45)", "LAK, whole hole": "534.2 (1.02), 535.6 (1.02), 541.7 (0.37), 547.1 (0.39)"}, "edge_eV": {"r²SCAN, whole hole": 531.1, "r²SCAN, half a hole": 531.17, "LAK, whole hole": 531.05}, "mean_energy_eV": {"r²SCAN, whole hole": 538.19, "r²SCAN, half a hole": 538.41, "LAK, whole hole": 538.11}}, "absorption_with_the_defect": {"cross-section_in_Mb_at_every_0.5_eV_from_528_eV": {"r²SCAN, whole hole": "0.00 0.00 0.00 0.02 0.10 0.25 0.34 0.38 0.40 0.47 0.56 0.62 0.66 0.69 0.68 0.73 0.92 1.06 0.92 0.72 0.58 0.57 0.59 0.54 0.46 0.42 0.43 0.42 0.41 0.40 0.40 0.37 0.38 0.40 0.40 0.38 0.38 0.39 0.38 0.35 0.33", "r²SCAN, half a hole": "0.00 0.00 0.01 0.04 0.12 0.22 0.33 0.41 0.50 0.58 0.60 0.60 0.64 0.63 0.63 0.76 1.00 1.17 1.14 0.91 0.77 0.80 0.79 0.68 0.59 0.57 0.56 0.53 0.52 0.50 0.45 0.45 0.46 0.48 0.45 0.44 0.45 0.45 0.41 0.38 0.37", "LAK, whole hole": "0.00 0.00 0.00 0.03 0.15 0.27 0.34 0.37 0.40 0.49 0.59 0.63 0.64 0.65 0.67 0.75 0.96 1.03 0.85 0.64 0.54 0.55 0.55 0.48 0.42 0.40 0.42 0.42 0.42 0.41 0.39 0.38 0.39 0.39 0.38 0.35 0.36 0.37 0.34 0.32 0.31"}, "peaks_in_eV_(and_Mb)": {"r²SCAN, whole hole": "536.5 (1.06), 544.8 (0.40)", "r²SCAN, half a hole": "536.7 (1.19), 538.7 (0.81)", "LAK, whole hole": "536.3 (1.04)"}, "edge_eV": {"r²SCAN, whole hole": 530.51, "r²SCAN, half a hole": 530.64, "LAK, whole hole": 530.4}, "mean_energy_eV": {"r²SCAN, whole hole": 538.41, "r²SCAN, half a hole": 538.6, "LAK, whole hole": 538.29}}, "change_from_the_perfect_film_eV": {"edge": {"r²SCAN, whole hole": -0.59, "r²SCAN, half a hole": -0.53, "LAK, whole hole": -0.65}, "mean energy": {"r²SCAN, whole hole": 0.21, "r²SCAN, half a hole": 0.19, "LAK, whole hole": 0.18}}, "run_times": ["r²SCAN ground state, with core levels and field gradients, in VASP, 2 runs (167 to 168 atoms): 633 to 655 s each on 16 vCPUs (AMD EPYC, Intel Xeon).", "r²SCAN single point with a core hole, and its absorption at that density, in VASP, 2 runs (167 to 168 atoms): 1,683 to 2,881 s each on 16 vCPUs (Intel Xeon).", "r²SCAN single point with half a core hole, and its absorption at that density, in VASP, 2 runs (167 to 168 atoms): 1,961 to 3,145 s each on 16 vCPUs (AMD EPYC).", "LAK single point with a core hole, and its absorption at that density, in VASP, 2 runs (167 to 168 atoms): 2,143 to 2,816 s each on 16 vCPUs (AMD EPYC).", "LAK ground state, with core levels and field gradients, in VASP, 2 runs (167 to 168 atoms): 693 to 850 s each on 16 vCPUs (AMD EPYC)."]}